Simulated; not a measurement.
{"property": "capture of carriers at a defect's level", "host": "Hf₀.₅Zr₀.₅O₂ in hafnia's polar orthorhombic form, with Hf and Zr in alternate (001) planes", "formula": "HfZrO4", "space_group": "Pc", "defect": "Sr on a site of Hf next to Y on a site of Hf", "symbol": "Sr_Hf–Y_Hf", "level": "(+2/+1)", "series": ["Capture at the levels of Sr_Hf–Y_Hf in Hf₀.₅Zr₀.₅O₂ in hafnia's polar orthorhombic form, with Hf and Zr in alternate (001) planes", "Capture at the (+2/+1) level of Sr_Hf in Hf₀.₅Zr₀.₅O₂ in hafnia's polar orthorhombic form, with Hf and Zr in alternate (001) planes, alone and with a neighbouring defect", "Capture at the (+2/+1) level of Y_Hf in Hf₀.₅Zr₀.₅O₂ in hafnia's polar orthorhombic form, with Hf and Zr in alternate (001) planes, alone and with a neighbouring defect"], "method": "Every value is calculated by DFT, and not measured, in our plane-wave PAW DFT code. Each is under its method's name: the screened hybrid HSE06; DD-r²SCAN, which is r²SCAN with a share of 1/ε∞ = 0.205 of unscreened exact exchange; the middle-range hybrid HISS; or plain r²SCAN, whose gap is too narrow. The cell has 144 sites, on r²SCAN's lattice, with one mean-value k-point and smooth cutoffs centred on 510 eV (HSE06 and HISS) and 540 eV (DD-r²SCAN and r²SCAN). Each charge's start came from a search of many sites, shapes and spins in r²SCAN and HSE06, on an earlier build. HSE06 relaxed those starts. To find two states that a downhill path joins, one charge's structure is then given the other charge and relaxed. Each method relaxed both states at those spins, and followed each along the line through the minima, with closed shells kept unpolarised. Lower electronic states were searched for at both minima's structures, and not at the other points. The points take a looser SCF tolerance than the default, which moved a test's energy by under 0.2 meV. Where the carrier leaves its orbital on the defect, the difference of the two curves is extended as a straight line. Levels have Kumagai and Oba's correction (Phys. Rev. B 89, 195205), and count from that method's own band edges. The ions beyond the cell are added, as a second vibration that a point charge displaces, to the relaxation energies, Huang–Rhys factors, light, barriers and cross-sections. Cross-sections follow Alkauskas, Yan and Van de Walle (Phys. Rev. B 90, 075202), on each method's anharmonic curves. All take HSE06's electron–phonon coupling with the bands within 26 meV of the edge, uncorrected for the cell's charge, and a point charge's Sommerfeld factor at HSE06's harmonic mean mass. That analysis is by our own code. There is no spin–orbit coupling, dispersion term, vibrational entropy or narrowing of the gap by vibrations.", "lab_check": {"result": "This kind missed most of the marks that were set before it was compared with measurements. Only its levels passed. The figures are HSE06's, mostly for Si, Ge and GaN, and no gate oxide or silicon nitride was checked.", "levels": "Passed in HSE06 and DD-r²SCAN, and missed in the other two. 55 of 57 were found, and missed by 0.13 eV on average (10% of the gap), and by up to 0.67. DD-r²SCAN's missed by 0.13, HISS's by 0.18 and r²SCAN's by 0.28. Differences within a host missed by 0.14 eV, which is 90% of their mean size, though those over 0.2 eV had the right sign in 93% of pairs. The only three in oxides (Ga₂O₃ and ZnO) were all about 0.4 eV too shallow (34 to 71% of their depth). HSE06's gaps of GaN and AlN are 8% too narrow, and the other hybrids' 5 to 16% too wide. Oxides' gaps may be further off.", "relaxation_energies": "Missed. 20 were too large by 0.17 eV on average (53% of the measured mean), as an offset and not a factor, and the other hybrids' were larger still. In GaN about 0.07 eV of that comes from how the measured ones are defined. Changes within a host were good to 28%, and those over 0.1 eV had the right sign in 96% of pairs. Ten phonon energies were 37% too low, largely as they leave out the ions beyond the cell.", "light": "Missed. All 16 energies were too low, by 0.45 eV on average (17%; DD-r²SCAN's missed by 12% and HISS's by 11%) and by up to 1.3 in ZnO, though changes over 0.2 eV within a host all had the right sign. Ten widths in GaN were within 11% on average, but their order was unreliable.", "cross_sections": "Missed badly. 30 of 44 got a value. The 16 that release under three times their relaxation energy were off by a median factor of 10, and by up to 10⁵. The other 14 were off by a median factor of about 6,000, and by up to 10¹⁰ or more, nearly all too low, as were all 7 at attractive centres.", "barriers": "Missed. The cross-sections' own had a value for only 11, which missed by 0.02 eV on average, or as much as their size. Of the 16 classical barriers on the curves, 8 were under 0.1 eV, and the rest were 0.12 to 2.3 eV. So a high barrier or a small cross-section here doesn't show that the real capture is slow."}, "known_error": "A random sample, of 69 levels of 25 defects, was repeated in HSE06 in a cell about twice as large, at one k-point. In gaps over 2 eV the levels moved by 0.3% of the gap on average, the relaxation energies by 1.5% of their mean and the barriers by 5% of theirs. In narrower gaps those were 1.3%, 7% and 27%, the last mostly in a few cases. Cross-sections typically moved under twofold, but at worst by over 10⁵ (in Ge). By the later, fuller set of those repeats, about one in nine distances between the minima, and one in seven Huang–Rhys factors, moved by 10% or more. Searching 26 crossings in all coordinates changed their barriers by about 20% of their mean, and lowered 5 by over 0.1 eV. In a small cell, VASP's HSE06 repeated 172 sums of the two relaxation energies to 0.3% of their mean in the wider gaps, and to 0.5% in the narrower. In one more it ended in another electronic state, and was 55% higher. A barrier that rests on an extended curve is rough. Searching 61 defects again, with three times the random moves, found a lower state at 7 of their 183 stable charges (4%).", "definitions": "Q is the mass-weighted distance along the straight line from the higher charge's minimum (x = 0) to the lower's (x = 1). A charge's relaxation energy is its energy at the other's structure above its own minimum. Its phonon energy is from the cell's curvature along Q about that minimum, and its Huang–Rhys factor counts the phonons in its relaxation. A barrier on the curves is the least classical energy at which the two states meet, with the carrier at its band's edge. Tunnelling or a crossing off the line can make a real activation energy far lower, and a repulsive centre's field adds to it. Marcus's is (released − λ)²/4λ, for the mean relaxation energy λ, where the two are within twofold. A capture is inverted if it releases more than the final charge's relaxation energy. Light's energies are vertical ones, between the level and that band's edge. They're given where they lie in the gap and both charges keep the carrier on the defect, and don't show that it glows. A width is at half height, for a Gaussian. It takes one vibration along the line for all those in the cell, and so is narrower than they would give wherever soft and stiff ones both take part. A cross-section is for direct capture by many phonons alone, into one final structure, and is the coefficient over √(3kT/m), with the density-of-states mass. It leaves out capture through excited or hydrogen-like states, other vibrations, Auger capture and light, so a real one can be far larger. The carrier is taken to be in its band, though many oxides trap holes by themselves. A host's atom between the sites, with an empty site beside it, has sometimes just swung aside by about 1 Å, with its bonds whole. A small v is a vacancy.", "notes_with_values_in_HSE06_unless_they_name_another_method": ["In this host HSE06 traps a hole with no defect, about 0.35 eV from its band's edge. So a defect binds one only by as much as its level is deeper than that.", "Some of these results are doubtful; see the notes after them."], "band_gap_eV": {"HSE06": 5.62, "DD-r²SCAN": 6.33, "HISS": 6.49, "r²SCAN": 4.47}, "level_above_valence_band_eV": {"HSE06": 0.43, "DD-r²SCAN": 0.85, "HISS": 0.96, "r²SCAN": -0.17}, "distance_between_the_minima_u½Å": {"HSE06": 3.15, "DD-r²SCAN": 3.27, "HISS": 3.42, "r²SCAN": 2.41}, "longest_move_of_an_atom_Å": {"HSE06": 0.15, "DD-r²SCAN": 0.16, "HISS": 0.17, "r²SCAN": 0.11}, "part_of_each_relaxation_energy_from_ions_beyond_the_cell_eV": 0.29, "states": [{"charge": 2, "net_spin_μB": 3, "structure_in_HSE06": "One Sr lies on a 7-fold site of Hf, with 8 O at 2.34 to 2.91 Å. One Y lies 0.45 Å from a 7-fold site of Hf, with 8 O at 2.11 to 2.53 Å. Those two atoms are 3.73 Å apart. Of the host's other atoms, these have drawn together: O–O from 2.54 to 1.46 Å.", "relaxation_is_a_rough_one_from_an_extended_curve_in": "HSE06, DD-r²SCAN, HISS and r²SCAN", "relaxation_energy_eV": {"HSE06": 1.11, "DD-r²SCAN": 1.16, "HISS": 1.35, "r²SCAN": 0.64}, "phonon_energy_meV": {"HSE06": 27, "DD-r²SCAN": 27, "HISS": 28, "r²SCAN": 21}, "Huang_Rhys_factor": {"HSE06": 35.0, "DD-r²SCAN": 36.0, "HISS": 42.0, "r²SCAN": 21.0}}, {"charge": 1, "net_spin_μB": 2, "structure_in_HSE06": "One Sr lies on a 7-fold site of Hf, with 8 O at 2.35 to 2.92 Å. One Y lies 0.44 Å from a 7-fold site of Hf, with 8 O at 2.11 to 2.53 Å. Those two atoms are 3.73 Å apart. Of the host's other atoms, these have drawn together: O–O from 2.54 to 1.46 Å.", "relaxation_energy_eV": {"HSE06": 1.26, "DD-r²SCAN": 1.33, "HISS": 1.44, "r²SCAN": 0.83}, "phonon_energy_meV": {"HSE06": 29, "DD-r²SCAN": 30, "HISS": 30, "r²SCAN": 30}, "Huang_Rhys_factor": {"HSE06": 36.0, "DD-r²SCAN": 39.0, "HISS": 42.0, "r²SCAN": 21.0}}], "electron_capture": {"reaction": "Sr_Hf–Y_Hf(+2) + e⁻ → Sr_Hf–Y_Hf(+1)", "centre": "attractive", "energy_released_eV": {"HSE06": 5.18, "DD-r²SCAN": 5.48, "HISS": 5.53, "r²SCAN": 4.64}, "barrier_rests_on_an_extended_curve_in": "HSE06, DD-r²SCAN, HISS and r²SCAN", "barrier_on_the_curves_eV": {"HSE06": "over 2.5", "DD-r²SCAN": "over 2.5", "HISS": "over 2.5", "r²SCAN": "over 2.5"}, "Marcus's_barrier_eV": {"HSE06": "over 2.5", "DD-r²SCAN": "over 2.5", "HISS": "over 2.5", "r²SCAN": "over 2.5"}, "emitted_light_eV": {"HSE06": 3.93, "DD-r²SCAN": 4.16, "HISS": 4.1, "r²SCAN": 3.81}, "its_width_at_0_K_eV": {"HSE06": 0.53, "DD-r²SCAN": 0.54, "HISS": 0.56, "r²SCAN": 0.45}, "doubts_on_the_cross_section": "In HSE06 the capture releases over three times its relaxation energy, where one vibration gives far too little, and other routes usually take over. The coupling along the line is very weak, as it is where symmetry forbids it, so other vibrations, or a band just past the edge, may carry the capture. An attractive centre often captures much faster through its hydrogen-like states.", "direct_multiphonon_cross_section_at_300_K_cm²": {"HSE06": "under 1e-24", "DD-r²SCAN": "under 1e-24", "HISS": "under 1e-24", "r²SCAN": "under 1e-24"}, "in_HSE06": {"coupling_eV_per_u½Å": 0.0015, "coupling_taken_at": "Sr_Hf–Y_Hf(+2)", "Sommerfeld_factor_at_300_K": 18.0}}, "hole_capture": {"reaction": "Sr_Hf–Y_Hf(+1) + h⁺ → Sr_Hf–Y_Hf(+2)", "centre": "repulsive", "energy_released_eV": {"HSE06": 0.43, "DD-r²SCAN": 0.85, "HISS": 0.96, "r²SCAN": -0.17}, "barrier_rests_on_an_extended_curve_in": "HSE06, DD-r²SCAN, HISS and r²SCAN", "barrier_on_the_curves_eV": {"DD-r²SCAN": 0.02, "HISS": 0.03}, "Marcus's_barrier_eV": {"HSE06": 0.12, "DD-r²SCAN": 0.03, "HISS": 0.03, "r²SCAN": 0.28}, "absorbed_light_that_frees_the_carrier_eV": {"HSE06": 1.69, "DD-r²SCAN": 2.17, "HISS": 2.4, "r²SCAN": 0.66}, "direct_multiphonon_cross_section_at_300_K_cm²": {"HSE06": 1.3e-17, "DD-r²SCAN": 3.8e-16, "HISS": 3e-16, "r²SCAN": 8.8e-21}, "its_range_among_the_hybrids_in_decades": 1.5, "in_HSE06": {"coupling_eV_per_u½Å": 0.041, "coupling_taken_at": "Sr_Hf–Y_Hf(+2)", "Sommerfeld_factor_at_300_K": 0.016, "coefficient_at_300_K_cm³_per_s": 9.7e-11, "cross_section_cm²": {"150 K": 7.6e-19, "450 K": 5.1e-17}, "its_activation_energy_near_300_K_eV": 0.1}}, "agreement_between_methods": {"the_level_lies": {"in the gap's lower half": "HSE06, DD-r²SCAN and HISS", "outside the gap": "r²SCAN"}, "the_lower_barrier_on_the_curves_is": {"the hole's": "HSE06, DD-r²SCAN, HISS and r²SCAN"}, "the_electron's_capture_is": {"inverted": "HSE06, DD-r²SCAN, HISS and r²SCAN"}, "the_hole's_capture_is": {"not inverted": "HSE06, DD-r²SCAN, HISS and r²SCAN"}, "range_of_λ_among_the_hybrids_as_percent_of_its_mean": 16}, "atoms_in_HSE06": {"orbital_that_takes_the_carrier": "By Löwdin's projections at x = 0.5 and one k-point, which can make like atoms differ, it has 62% on O16 (mostly p), 8% on O14 (mostly p) and 6% on O13 (mostly p), and 15% on the half of the atoms that is furthest from the defect.", "bonds_and_near_distances_that_change_most_Å_from_+2_to_+1": ["O16–Hf3 2.254 → 2.115", "Zr1–O16 2.292 → 2.154", "Hf2–O15 2.141 → 2.246", "Hf2–O16 2.154 → 2.051", "O18–Zr1 2.185 → 2.277", "Hf1–O14 2.227 → 2.150"], "columns": "atom | place at x = 0, in Å from the defect's middle | move to x = 1, in Å | moments at x = 0 and 1, in μB | Bader charges likewise", "nearest_atoms": ["Sr1 | 1.43 -1.19 -0.15 | 0.00 0.00 0.00 | 0.03 0.02 | 1.63 1.63", "Y1 | -1.43 1.19 0.15 | 0.01 0.00 0.00 | 0.00 0.00 | 2.27 2.26", "O1 | -2.65 2.48 1.30 | 0.01 0.00 0.00 | 0.00 0.00 | -1.38 -1.38", "O2 | -1.98 -0.54 -0.94 | 0.00 0.00 0.01 | 0.00 0.00 | -1.38 -1.38", "O3 | 0.55 1.04 -0.87 | 0.01 0.00 0.00 | 0.00 0.00 | -0.74 -0.74", "O4 | -0.29 0.15 1.78 | 0.00 0.00 0.01 | 0.05 0.05 | -1.36 -1.36", "O5 | 0.05 -2.48 1.23 | -0.01 0.01 0.00 | 0.00 0.00 | -1.36 -1.37", "O6 | -2.77 2.39 -1.36 | 0.02 -0.01 0.00 | 0.00 0.00 | -1.39 -1.39", "O7 | 0.12 2.38 -1.26 | 0.01 0.00 0.00 | 0.00 0.00 | -0.78 -0.78", "O8 | -0.14 -2.51 -1.48 | -0.01 0.02 0.00 | 0.00 0.00 | -1.37 -1.38", "O9 | 2.33 -0.12 1.86 | 0.01 -0.01 0.00 | 0.65 0.63 | -0.93 -0.95", "O10 | 0.09 2.78 1.25 | 0.01 0.00 0.00 | 0.00 0.00 | -1.38 -1.38", "O11 | 3.62 -0.27 -0.93 | 0.00 0.02 -0.01 | 0.43 0.41 | -1.10 -1.11", "O12 | 2.83 -2.70 1.26 | -0.02 -0.04 -0.02 | 0.01 0.00 | -1.36 -1.37", "O13 | 2.77 -2.88 -1.43 | -0.04 0.06 -0.02 | 0.07 0.00 | -1.35 -1.38", "Hf1 | -1.10 -3.73 -0.10 | 0.00 0.00 -0.01 | 0.00 0.00 | 2.79 2.79", "Hf2 | 4.21 -3.56 -0.04 | -0.07 -0.13 -0.05 | 0.00 0.00 | 2.78 2.79", "O14 | 0.72 -4.77 -0.84 | -0.07 0.03 0.02 | 0.07 0.00 | -1.34 -1.37", "O15 | 5.44 -2.34 1.21 | -0.02 -0.03 -0.01 | 0.00 0.00 | -1.38 -1.38", "O16 | 3.27 -5.34 -0.82 | 0.03 -0.09 0.04 | 0.75 0.00 | -0.87 -1.38", "Hf3 | 1.47 -6.47 -0.07 | 0.08 0.06 -0.03 | 0.00 0.00 | 2.78 2.78", "O17 | 5.86 -4.71 -0.82 | 0.04 -0.01 -0.01 | 0.03 0.00 | -1.36 -1.38", "O18 | 5.43 -7.42 -3.91 | 0.01 0.01 0.01 | 0.00 0.00 | -1.38 -1.38", "Zr1 | 3.86 -6.46 -2.73 | -0.02 0.05 0.11 | 0.00 0.00 | 2.74 2.75"]}, "curves_in_HSE06": {"columns": "x | Q in u½Å | the cell's energy in eV above its own minimum, of Sr_Hf–Y_Hf(+2) | of Sr_Hf–Y_Hf(+1). Brackets mark a point that the curve leaves out, as one charge's electrons are changing their state there or before it, and a dash one that wasn't obtained.", "points": ["-1.73 | -5.45 | 2.599 | –", "-1.27 | -4.01 | 1.401 | –", "-0.84 | -2.64 | 0.603 | –", "-0.41 | -1.31 | 0.147 | (1.477)", "0.00 | 0.00 | 0.000 | 0.970", "0.25 | 0.79 | 0.052 | 0.555", "0.50 | 1.58 | 0.200 | 0.250", "0.75 | 2.37 | (0.421) | 0.064", "1.00 | 3.15 | (0.588) | 0.000", "1.37 | 4.33 | (0.726) | 0.147", "1.75 | 5.52 | – | 0.610", "2.12 | 6.70 | – | 1.411", "2.51 | 7.92 | – | 2.613"]}, "host_crystal": {"primitive_cell_Å": ["0.0000 5.0511 0.0000", "-0.0077 0.0000 5.0781", "5.2654 0.0000 -0.0080"], "supercell_matrix": [[-2, 1, -1], [1, -2, -1], [-1, -2, 1]], "nearest_image_Å": 12.5, "means_over_directions_in_r²SCAN": {"optical_permittivity": 4.88, "static_permittivity": 23.6, "mean_longitudinal_optical_phonon_meV": 83}, "masses_of_one_band_and_valley_in_HSE06": {"electron": {"density_of_states": 1.8, "harmonic_mean": 1.8}, "hole": {"density_of_states": 2.5, "harmonic_mean": 1.7}}}, "notes_on_the_results": {"notes_with_values_in_HSE06_unless_they_name_another_method": ["The search for starts, in HSE06 or r²SCAN, met a state well under its own lowest Sr_Hf–Y_Hf(+2), at this charge or another, in which the host had rearranged further or another defect had formed. That state wasn't taken as a start.", "In the search for starts Sr_Hf–Y_Hf(+2) had another spin within 0.1 eV, so its spin is undecided.", "The search for starts, in HSE06 or r²SCAN, met a state well under its own lowest Sr_Hf–Y_Hf(+1), at this charge or another, in which the host had rearranged further or another defect had formed. That state wasn't taken as a start.", "In r²SCAN the level lies outside the gap, so one of the two charges would give up its carrier to a band.", "With no defect, this host traps two holes in HSE06 as an O–O bond, and this level is little deeper than that, if at all. "]}, "run_times": ["HSE06 relaxation and search for lower electronic states in our DFT code, 3 runs (144 atoms): 36 to 51 s each on one H100.", "HSE06 in our DFT code: both charges' relaxations, the points of both curves, and the searches for lower electronic states (144 atoms): 311 s on one H100.", "HSE06 relaxation of the perfect supercell, and band edges in the primitive cell, in our DFT code (144 atoms): 24 s on one H200.", "HSE06 electron–phonon couplings with the band edges in our DFT code (144 atoms): 105 s on one H100.", "DD-r²SCAN in our DFT code: both charges' relaxations, the points of both curves, and the searches for lower electronic states (144 atoms): 368 s on one H100.", "DD-r²SCAN relaxation of the perfect supercell, and band edges in the primitive cell, in our DFT code (144 atoms): 24 s on one H200.", "HISS in our DFT code: both charges' relaxations, the points of both curves, and the searches for lower electronic states (144 atoms): 403 s on one H100.", "HISS relaxation of the perfect supercell, and band edges in the primitive cell, in our DFT code (144 atoms): 34 s on one H200.", "r²SCAN in our DFT code: both charges' relaxations, the points of both curves, and the searches for lower electronic states (144 atoms): 1,837 s on 32 vCPUs (AMD EPYC 9755).", "r²SCAN relaxation of the perfect supercell, and band edges in the primitive cell, in our DFT code (144 atoms): 17 s on 32 vCPUs (AMD EPYC)."]}